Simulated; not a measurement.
{"formula": "K3Pb2USe6", "space_group": "C2/m", "property": "refractive index and optical absorption", "method": {"name": "r²SCAN+rVV10 by independent particles, moved to HSE06's gap, without excitons, local fields, phonons or spin–orbit coupling", "program": "dft", "known_error": "We have no test on magnets, and in our tests on 54 other crystals with direct gaps over 1.2 eV, it missed the refractive index measured below the gap by 3% on average."}, "notes": ["In a magnet one shift for all transitions is crude, and those within an ion's own shell, which colour many such crystals, are missing. With Pb and uranium, spin–orbit coupling could lower the edge by anything from almost nothing to about 1.2 eV, and no value from this spectrum is corrected for that. If p, d or f levels of Pb and uranium form a band edge, spin–orbit coupling mixes them, which can brighten a weak or forbidden transition, though not one that parity forbids, and can shrink the spread between polarisations. r²SCAN+rVV10 misplaces the f levels of uranium, so the transitions from or to them are unreliable.", "Spin–orbit coupling, which is left out, splits a partly filled f shell, and may change the gap and this spectrum markedly.", "The onsets share the error of HSE06's gap. We have no test on such magnets, and in our tests on four magnetic dioxides of actinides HSE06 missed the measured gap by 0.3 eV on average.", "The remaining notes are on the crystal's structure and ground state.", "A partly filled 5f shell has several states in r²SCAN, and a calculation can end in one that is up to 0.1 eV per atom above the lowest, with another gap and another ranking of the magnetic orders.", "The ground state's moments on uranium are the spins alone, without the orbital moments that spin–orbit coupling brings. The real moments on uranium, and their order, may be quite different, or they may vanish.", "r²SCAN puts the filled 5f levels of uranium too high and the empty ones too low, so the real gap may be much wider than r²SCAN's.", "With spin–orbit coupling a gap in r²SCAN+rVV10 is usually too narrow, so it needn't be nearer the real one than the gap without.", "r²SCAN+rVV10 can choose the wrong magnetic order, or give one to a crystal that really has none."], "caution": "Some of these results are doubtful; see the notes after them.", "structure": {"cell": {"a": 7.536, "b": 13.025, "c": 7.842, "beta": 108.66}, "sites": [["K", "2a", 0, 0, 0], ["K", "4g", 0, 0.3238, 0], ["Pb", "4h", 0, 0.165, 0.5], ["U", "2d", 0, 0.5, 0.5], ["Se", "4i", 0.2688, 0, 0.7139], ["Se", "8j", 0.2226, 0.3475, 0.7114]], "relaxed_in": "r²SCAN+rVV10", "starting_structure": "a calculated one from the Alexandria database"}, "values": {"refractive_index_at_long_wavelengths": 2.56, "electronic_permittivity": 6.58, "refractive_index_at_589_nm": 2.96, "refractive_index_at_589_nm_by_polarisation": {"perpendicular to the ab plane": 2.57, "along b": 3.11, "along a": 3.16}, "birefringence_at_long_wavelengths": 0.286, "birefringence_at_589_nm": 0.587, "abbe_number": null, "onset_of_direct_absorption_at_1_per_μm_eV": 2.09, "onset_above_band_gap_eV": 0.22, "onset_of_direct_absorption_at_10_per_μm_eV": 2.62, "direct_absorption_at_589_nm_per_μm": 1.3, "efficiency_of_an_ideal_solar_cell_0.5_μm_thick_by_direct_absorption_percent": 18.4}, "ground_state": {"method": "r²SCAN+rVV10", "program": "dft", "energy_above_hull_meV_per_atom": 0, "magnetic_order": "antiferromagnetic"}, "notes_on_the_results": {"notes": ["Every transition is moved up by 0.58 eV, which makes the least direct gap 1.91 eV, as in HSE06. The band gap in HSE06 is 1.87 eV, and without phonons nothing is absorbed between the two.", "The transition across r²SCAN+rVV10's least direct gap is forbidden or nearly so: its Kane energy 2|p|²/m is under 0.01 eV. The first transition at that point whose mean Kane energy is 1 eV or more lies 1.91 eV higher.", "Some polarisation reaches 1 per μm at 2.05 eV, and at 2.46 eV all of them do, a spread of 0.41 eV. The first polarisation lies along b and the last perpendicular to the ab plane, 90° apart.", "Up to 9 eV, the mean ε₂, smoothed by 0.1 eV, has peaks of 4.1 at 2.9 eV and 13 at 4.6 eV.", "Light of 589 nm lies above the direct gap, so the index there is the real part of a complex one, which we haven't tested and which can change fast with the wavelength. The mean index rises by 0.3463 from 656 to 486 nm, for an Abbe number of 5.7, which doesn't count, since the crystal absorbs at or near those wavelengths.", "Sunlight (AM1.5G) offers 17.9 mA/cm² above the band gap of 1.87 eV, of which a film 500 nm thick on a mirror, with no reflection at its front, absorbs 12.8. With only the radiative loss of a perfect absorber with that gap, a film's efficiency would be 18.4%.", "The remaining notes are on the crystal's structure and ground state.", "The spins lie 7.5 Å or more apart and hardly couple, so they would be paramagnetic at all but the lowest temperatures.", "The ground state's band edges weren't searched for again with spin–orbit coupling, so its gap with that may be too wide."]}, "run_times": {"this_property": ["HSE06 single point with band energies, 2 runs (24 atoms, 12 k-points, bands at 5 k-points, spin-polarised): 12 to 36 min each on 32 vCPUs (Intel Xeon).", "PBEsol+U single point, 2 runs (24 atoms, 4 k-points, spin-polarised): 48 to 96 s each on 4 vCPUs (Intel Xeon).", "PBEsol+U single point (24 atoms, 4 k-points, spin-polarised): 2.0 min on 16 vCPUs (AMD EPYC).", "PBEsol+U search for the lowest filling of the orbitals (24 atoms, 4 k-points, spin-polarised, light settings): 13 min on 4 vCPUs (Intel Xeon).", "r²SCAN+rVV10 single point with independent-particle optics, 2 runs (24 atoms, 75 k-points, spin-polarised): 1.8 min (1 k-point for the optics, 62 empty bands) and 29 min (151 empty bands, k·p interpolation between the k-points) on 16 vCPUs.", "Together these used 35 vCPU-hours."]}}